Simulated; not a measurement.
{"material": "amorphous Zr₀.₇Ca₀.₃O₁.₇ on Si₃Ge", "family": "amorphous insulators on silicon, germanium and other cubic channels", "design": {"channel": "Si3Ge", "host": "Zr", "guest": "Ca", "share": 0.3, "nitrogen": 0}, "what": "one periodic stack of amorphous Zr₀.₇Ca₀.₃O₁.₇ and Si₃Ge(001), with two interfaces", "formula": "Ca13Zr30Ge24O89Si64", "method": "A stack is periodic, with two abrupt interfaces on Si₃Ge(001), and has no native oxide, interlayer, hydrogen or fixed charge. The insulator has just enough extra anions to take the electrons of the faces' cut bonds. The channel is an unstrained, ordered cell of eight atoms, and not a random alloy. The insulator was melted and quenched between the faces by the learned potential PET-MAD, with every mass set to 25 u, under restraints that keep the channel whole, its back bonds free of anions, the anions apart and the film unpolarised. Then r²SCAN relaxed it for up to about eight steps at one k-point, with the channel's inner planes held, and lined up the two sides by the potentials at their atoms. The insulator's edges are medians over 6 cells of the glass alone, which PET-MAD quenched and r²SCAN relaxed. They are from PBE0 with 1/ε∞ of exact exchange, in one snapshot of PET-MAD's zero-point and 300 K vibrations. The channel's edges are HSE06's at r²SCAN's lattice, with the valence edge raised as spin–orbit coupling raises r²SCAN's. The code is our DFT code, but for the channel's lattice and spin–orbit shift and the glass's ε∞, which are VASP's.", "check_against_measurements": {"summary": "This method failed its check, against internal photoemission from one group on 12 channels and photoemission from seven groups on silicon. Between channels, a change in the insulator's conduction edge over the channel's valence edge was 0.68 eV off (root mean square), where 0.5 was allowed and predicting no change gives 0.70. A change of insulator was 0.69 eV off for electrons, against 0.64, and 0.87 for holes, against 0.92. Without silica, both were about twice as far off as predicting no change. Against internal photoemission, the conduction edges of insulators other than silica lay 0.5 eV too low on silicon, on average, and 0.5 eV too high on germanium. Barriers for holes were 0.7 eV too high on average, and Al₂O₃'s and HfO₂'s on silicon 0.9 to 2.3 eV too high. Nine of the alloy channels weren't compared, SiGe among them. The channel's gap, which the barrier for electrons subtracts, is unchecked, as are the density, the permittivity and the bonds.", "properties": {}}, "caveats": ["The potential feels no long-range field, and it sets where the ions near the interface end up, and so the interface's dipole. Melting eight pairs again in r²SCAN moved their mean barriers by up to 0.7 eV, and the standard errors leave that out.", "A stack has a gap if r²SCAN gives it over 0.3 eV at its one k-point. The others are averaged in, and the mean is unsound if they are the majority.", "By our own rule, a cell is partly crystallised if its cations' strongest Bragg peak is over half a perfect crystal's. Glassy ones have 0.15 to 0.4 of it, and some lie between.", "The hybrid's gaps of these glasses can miss those of real films by about 2 eV either way. Silica's is 9.9 eV against a measured 8.9 (Afanas'ev and Stesmans, 2000)."], "against_photoemission": "This very pair wasn't compared. In the check's ZrO₂ on Si, the insulator's conduction edge over the channel's valence edge is 0.57 eV below the median of 3 series of measurements (whose values span 1.0 eV), and the barrier for holes is 0.30 eV above the median of 3 series of measurements (whose values span 0.6 eV). This design may miss by another amount.", "this_stack": {"electron_barrier_ev": null, "hole_barrier_ev": null, "r2scan_gap_at_one_k_point_ev": 1.111}, "mean_of_all_stacks": {"electron_barrier_ev": null, "hole_barrier_ev": null, "percent_with_a_gap": 90.0}, "partly_crystallised": false, "strongest_bragg_peak_of_the_cations": 0.266, "mean_atom_of_the_channel_faces": {"bonds_to_insulator_anions": 2.0, "bonds_to_insulator_cations": 0.0, "bonds_along_the_face": 0.0, "share_with_under_four_bonds": 0.0}, "largest_force_left_ev_angstrom": 0.134, "quench_ps": 14.7, "structure_from_learned_potential": {"lattice_angstrom": [[10.99, 0.0, 0.0], [0.0, 10.99, 0.0], [0.0, 0.0, 31.471]], "sites_fractional": [["Si", 0.0314, 0.0088, 0.4343], ["Si", 0.2312, 0.2176, 0.4317], ["Si", 0.9735, 0.4887, 0.4378], ["Si", 0.2777, 0.7821, 0.4419], ["Si", 0.475, 0.9946, 0.4379], ["Si", 0.7992, 0.2537, 0.4434], ["Si", 0.5299, 0.5083, 0.44], ["Si", 0.7233, 0.7241, 0.4455], ["Ge", 0.1219, 0.3769, 0.3963], ["Si", 0.3738, 0.1206, 0.3885], ["Ge", 0.1356, 0.8665, 0.3919], ["Si", 0.3833, 0.6274, 0.4001], ["Ge", 0.6361, 0.3601, 0.3984], ["Si", 0.8876, 0.1205, 0.3938], ["Ge", 0.6221, 0.8714, 0.3995], ["Si", 0.8661, 0.6287, 0.3959], ["Si", 0.0017, 0.2512, 0.3493], ["Ge", 0.2492, 0.9975, 0.3459], ["Si", 0.9966, 0.7468, 0.3508], ["Ge", 0.2545, 0.5043, 0.3527], ["Si", 0.5028, 0.2508, 0.3501], ["Ge", 0.7496, 0.998, 0.3521], ["Si", 0.4997, 0.7503, 0.3517], ["Ge", 0.7494, 0.4976, 0.3504], ["Si", 0.1236, 0.1264, 0.3056], ["Si", 0.3764, 0.3736, 0.3056], ["Si", 0.1236, 0.6264, 0.3056], ["Si", 0.3764, 0.8736, 0.3056], ["Si", 0.6236, 0.1264, 0.3056], ["Si", 0.8764, 0.3736, 0.3056], ["Si", 0.6236, 0.6264, 0.3056], ["Si", 0.8764, 0.8736, 0.3056], ["Si", 0.9986, 0.0014, 0.2629], ["Si", 0.2514, 0.2486, 0.2629], ["Si", 0.9986, 0.5014, 0.2629], ["Si", 0.2514, 0.7486, 0.2629], ["Si", 0.4986, 0.0014, 0.2629], ["Si", 0.7514, 0.2486, 0.2629], ["Si", 0.4986, 0.5014, 0.2629], ["Si", 0.7514, 0.7486, 0.2629], ["Ge", 0.1236, 0.3736, 0.2192], ["Si", 0.3764, 0.1264, 0.2192], ["Ge", 0.1236, 0.8736, 0.2192], ["Si", 0.3764, 0.6264, 0.2192], ["Ge", 0.6236, 0.3736, 0.2192], ["Si", 0.8764, 0.1264, 0.2192], ["Ge", 0.6236, 0.8736, 0.2192], ["Si", 0.8764, 0.6264, 0.2192], ["Si", 0.9986, 0.2486, 0.1746], ["Ge", 0.2514, 0.0014, 0.1746], ["Si", 0.9986, 0.7486, 0.1746], ["Ge", 0.2514, 0.5014, 0.1746], ["Si", 0.4986, 0.2486, 0.1746], ["Ge", 0.7514, 0.0014, 0.1746], ["Si", 0.4986, 0.7486, 0.1746], ["Ge", 0.7514, 0.5014, 0.1746], ["Si", 0.1236, 0.1264, 0.131], ["Si", 0.3764, 0.3736, 0.131], ["Si", 0.1236, 0.6264, 0.131], ["Si", 0.3764, 0.8736, 0.131], ["Si", 0.6236, 0.1264, 0.131], ["Si", 0.8764, 0.3736, 0.131], ["Si", 0.6236, 0.6264, 0.131], ["Si", 0.8764, 0.8736, 0.131], ["Si", 0.0003, 0.0049, 0.087], ["Si", 0.2474, 0.2483, 0.0876], ["Si", 0.9974, 0.5029, 0.0868], ["Si", 0.2519, 0.7473, 0.0885], ["Si", 0.5011, 0.002, 0.0881], ["Si", 0.7563, 0.2428, 0.0886], ["Si", 0.5019, 0.5028, 0.0899], ["Si", 0.7486, 0.75, 0.0868], ["Ge", 0.1208, 0.3737, 0.0428], ["Si", 0.3736, 0.1224, 0.0455], ["Ge", 0.1243, 0.8715, 0.0455], ["Si", 0.387, 0.632, 0.0463], ["Ge", 0.623, 0.3669, 0.0498], ["Si", 0.8829, 0.1326, 0.0407], ["Ge", 0.6294, 0.8832, 0.0425], ["Si", 0.8719, 0.6267, 0.0424], ["Si", 0.978, 0.2791, 0.9949], ["Ge", 0.267, 0.9813, 0.9992], ["Si", 0.9828, 0.7685, 0.0022], ["Ge", 0.2832, 0.4809, 0.0052], ["Si", 0.4838, 0.2629, 0.0062], ["Ge", 0.7775, 0.99, 0.9941], ["Si", 0.4873, 0.7742, 0.0016], ["Ge", 0.753, 0.4761, 0.0008], ["O", 0.8587, 0.6193, 0.6417], ["O", 0.5721, 0.0143, 0.8745], ["Zr", 0.4764, 0.2496, 0.5025], ["Zr", 0.0318, 0.3083, 0.6429], ["O", 0.2843, 0.0551, 0.7079], ["O", 0.9274, 0.4079, 0.6863], ["O", 0.4132, 0.8509, 0.6973], ["O", 0.8929, 0.1284, 0.7572], ["Zr", 0.5797, 0.3442, 0.9174], ["O", 0.2745, 0.0413, 0.8644], ["O", 0.0651, 0.2525, 0.867], ["O", 0.6903, 0.2766, 0.676], ["Ca", 0.3505, 0.6872, 0.7395], ["O", 0.2303, 0.0284, 0.9479], ["Zr", 0.035, 0.0044, 0.5996], ["O", 0.1268, 0.1185, 0.4516], ["O", 0.4069, 0.0799, 0.7787], ["O", 0.246, 0.5349, 0.9555], ["O", 0.147, 0.3808, 0.5345], ["O", 0.1905, 0.6437, 0.7837], ["O", 0.7563, 0.0323, 0.9415], ["O", 0.6903, 0.6297, 0.8138], ["O", 0.1995, 0.758, 0.4845], ["O", 0.4732, 0.1056, 0.6604], ["O", 0.6253, 0.1394, 0.7463], ["Zr", 0.7273, 0.4462, 0.8281], ["O", 0.7203, 0.1215, 0.5964], ["Zr", 0.2956, 0.1613, 0.6548], ["O", 0.8021, 0.5534, 0.8797], ["O", 0.4365, 0.2969, 0.7243], ["O", 0.0397, 0.4815, 0.8989], ["Zr", 0.4166, 0.4535, 0.8362], ["O", 0.2513, 0.7749, 0.8953], ["O", 0.5558, 0.7162, 0.9615], ["O", 0.626, 0.4565, 0.6103], ["O", 0.9679, 0.1163, 0.6532], ["O", 0.3764, 0.2426, 0.5551], ["O", 0.9352, 0.0303, 0.8656], ["Zr", 0.4762, 0.0246, 0.722], ["Zr", 0.7469, 0.9805, 0.8787], ["O", 0.8579, 0.3112, 0.6175], ["Ca", 0.112, 0.4443, 0.8277], ["O", 0.7691, 0.7881, 0.4878], ["O", 0.3655, 0.3327, 0.6369], ["Ca", 0.0975, 0.9214, 0.891], ["O", 0.6611, 0.4921, 0.9538], ["O", 0.0173, 0.726, 0.8755], ["O", 0.1426, 0.8563, 0.8165], ["Zr", 0.0681, 0.8248, 0.5242], ["O", 0.5932, 0.8969, 0.7592], ["Ca", 0.5459, 0.2497, 0.6098], ["O", 0.4328, 0.3024, 0.8811], ["O", 0.5659, 0.5003, 0.877], ["Zr", 0.8083, 0.2521, 0.555], ["O", 0.1119, 0.1115, 0.7912], ["Ca", 0.0613, 0.0738, 0.723], ["O", 0.857, 0.4281, 0.5445], ["O", 0.8703, 0.3748, 0.9766], ["Zr", 0.6116, 0.3301, 0.7345], ["Zr", 0.0187, 0.5026, 0.5416], ["O", 0.3033, 0.2481, 0.4752], ["O", 0.3957, 0.5169, 0.5777], ["Zr", 0.9397, 0.4916, 0.7432], ["O", 0.1593, 0.862, 0.7276], ["Zr", 0.948, 0.1604, 0.8197], ["Zr", 0.0505, 0.7614, 0.7651], ["Zr", 0.2577, 0.0072, 0.8046], ["O", 0.3777, 0.8897, 0.4541], ["Ca", 0.4113, 0.9184, 0.9058], ["O", 0.1539, 0.961, 0.5499], ["O", 0.2969, 0.3679, 0.7998], ["Zr", 0.1438, 0.6282, 0.9155], ["Ca", 0.5876, 0.5082, 0.5438], ["O", 0.7516, 0.9843, 0.6909], ["Ca", 0.5452, 0.1566, 0.8239], ["O", 0.5177, 0.0818, 0.4777], ["O", 0.9315, 0.8932, 0.5635], ["O", 0.6198, 0.2936, 0.5412], ["O", 0.7505, 0.8593, 0.8224], ["O", 0.4879, 0.4316, 0.4825], ["Zr", 0.8571, 0.7062, 0.8478], ["O", 0.9872, 0.9384, 0.4775], ["O", 0.3848, 0.846, 0.8048], ["Zr", 0.933, 0.344, 0.9001], ["O", 0.6283, 0.6099, 0.4604], ["O", 0.6268, 0.4942, 0.6966], ["Zr", 0.2773, 0.3893, 0.5827], ["O", 0.0575, 0.7112, 0.9637], ["O", 0.44, 0.6198, 0.8033], ["O", 0.7745, 0.4205, 0.7636], ["O", 0.5705, 0.3643, 0.8033], ["O", 0.1613, 0.2621, 0.691], ["O", 0.0018, 0.6509, 0.7106], ["Zr", 0.5719, 0.7739, 0.8112], ["Ca", 0.1626, 0.1696, 0.5272], ["Zr", 0.2467, 0.8709, 0.6724], ["O", 0.2687, 0.5462, 0.8637], ["O", 0.0553, 0.6728, 0.5671], ["O", 0.7606, 0.789, 0.8993], ["O", 0.0335, 0.2414, 0.9492], ["Ca", 0.2297, 0.2057, 0.908], ["O", 0.9417, 0.6196, 0.7951], ["Ca", 0.4524, 0.5163, 0.6523], ["O", 0.0956, 0.4688, 0.6134], ["Zr", 0.6394, 0.6522, 0.9092], ["O", 0.024, 0.8447, 0.6431], ["O", 0.7874, 0.1841, 0.4892], ["Zr", 0.7595, 0.9972, 0.7647], ["Zr", 0.2801, 0.7195, 0.8332], ["O", 0.9034, 0.8719, 0.7511], ["O", 0.0819, 0.4017, 0.7592], ["O", 0.5615, 0.2193, 0.9653], ["O", 0.8936, 0.35, 0.8328], ["Zr", 0.2668, 0.3669, 0.7358], ["O", 0.889, 0.8713, 0.9859], ["O", 0.2122, 0.0044, 0.6302], ["Zr", 0.7581, 0.4617, 0.6518], ["O", 0.3185, 0.5135, 0.7095], ["O", 0.0145, 0.5587, 0.4812], ["O", 0.1631, 0.2235, 0.6059], ["Ca", 0.8078, 0.9732, 0.5129], ["O", 0.3882, 0.8725, 0.9826], ["Zr", 0.78, 0.1303, 0.6558], ["Ca", 0.8484, 0.8019, 0.6842], ["O", 0.7291, 0.3081, 0.8871], ["O", 0.5221, 0.7543, 0.8732], ["O", 0.7535, 0.099, 0.8222], ["O", 0.388, 0.3632, 0.9862], ["O", 0.8832, 0.3748, 0.452], ["O", 0.2236, 0.6969, 0.6534], ["Zr", 0.0506, 0.658, 0.6369], ["O", 0.9581, 0.1415, 0.5578]]}, "structure_after_r2scan": {"lattice_angstrom": [[10.99, 0.0, 0.0], [0.0, 10.99, 0.0], [0.0, 0.0, 31.471]], "sites_fractional": [["Si", 0.0274, 0.0138, 0.4316], ["Si", 0.2295, 0.2192, 0.4296], ["Si", 0.9716, 0.4885, 0.4351], ["Si", 0.2723, 0.7846, 0.4404], ["Si", 0.4712, 0.9949, 0.4361], ["Si", 0.7933, 0.2573, 0.4407], ["Si", 0.5283, 0.5101, 0.4381], ["Si", 0.7235, 0.7246, 0.4429], ["Ge", 0.1218, 0.3786, 0.3952], ["Si", 0.3718, 0.1212, 0.3873], ["Ge", 0.1311, 0.868, 0.3909], ["Si", 0.3801, 0.6286, 0.4], ["Ge", 0.6325, 0.3612, 0.3971], ["Si", 0.8831, 0.1235, 0.3921], ["Ge", 0.619, 0.8721, 0.3986], ["Si", 0.8655, 0.6295, 0.3944], ["Si", 0.0019, 0.2518, 0.3485], ["Ge", 0.248, 0.9966, 0.3452], ["Si", 0.9957, 0.7464, 0.3496], ["Ge", 0.2547, 0.5052, 0.3517], ["Si", 0.5015, 0.2503, 0.3492], ["Ge", 0.7481, 0.9975, 0.351], ["Si", 0.4976, 0.7494, 0.351], ["Ge", 0.749, 0.4974, 0.3494], ["Si", 0.1236, 0.1264, 0.3056], ["Si", 0.3764, 0.3736, 0.3056], ["Si", 0.1236, 0.6264, 0.3056], ["Si", 0.3764, 0.8736, 0.3056], ["Si", 0.6236, 0.1264, 0.3056], ["Si", 0.8764, 0.3736, 0.3056], ["Si", 0.6236, 0.6264, 0.3056], ["Si", 0.8764, 0.8736, 0.3056], ["Si", 0.9986, 0.0014, 0.2629], ["Si", 0.2514, 0.2486, 0.2629], ["Si", 0.9986, 0.5014, 0.2629], ["Si", 0.2514, 0.7486, 0.2629], ["Si", 0.4986, 0.0014, 0.2629], ["Si", 0.7514, 0.2486, 0.2629], ["Si", 0.4986, 0.5014, 0.2629], ["Si", 0.7514, 0.7486, 0.2629], ["Ge", 0.1236, 0.3736, 0.2192], ["Si", 0.3764, 0.1264, 0.2192], ["Ge", 0.1236, 0.8736, 0.2192], ["Si", 0.3764, 0.6264, 0.2192], ["Ge", 0.6236, 0.3736, 0.2192], ["Si", 0.8764, 0.1264, 0.2192], ["Ge", 0.6236, 0.8736, 0.2192], ["Si", 0.8764, 0.6264, 0.2192], ["Si", 0.9986, 0.2486, 0.1746], ["Ge", 0.2514, 0.0014, 0.1746], ["Si", 0.9986, 0.7486, 0.1746], ["Ge", 0.2514, 0.5014, 0.1746], ["Si", 0.4986, 0.2486, 0.1746], ["Ge", 0.7514, 0.0014, 0.1746], ["Si", 0.4986, 0.7486, 0.1746], ["Ge", 0.7514, 0.5014, 0.1746], ["Si", 0.1236, 0.1264, 0.131], ["Si", 0.3764, 0.3736, 0.131], ["Si", 0.1236, 0.6264, 0.131], ["Si", 0.3764, 0.8736, 0.131], ["Si", 0.6236, 0.1264, 0.131], ["Si", 0.8764, 0.3736, 0.131], ["Si", 0.6236, 0.6264, 0.131], ["Si", 0.8764, 0.8736, 0.131], ["Si", 0.9995, 0.0047, 0.0866], ["Si", 0.2456, 0.249, 0.0873], ["Si", 0.9963, 0.5042, 0.0863], ["Si", 0.2511, 0.7468, 0.0888], ["Si", 0.5009, 0.0024, 0.0884], ["Si", 0.7538, 0.2442, 0.0886], ["Si", 0.5012, 0.5029, 0.0899], ["Si", 0.7488, 0.7502, 0.0868], ["Ge", 0.1188, 0.3748, 0.0416], ["Si", 0.3716, 0.121, 0.0456], ["Ge", 0.1221, 0.8683, 0.0455], ["Si", 0.3846, 0.6307, 0.0461], ["Ge", 0.618, 0.3651, 0.049], ["Si", 0.8774, 0.1315, 0.0403], ["Ge", 0.6267, 0.8821, 0.043], ["Si", 0.8706, 0.6289, 0.0407], ["Si", 0.9719, 0.2789, 0.9956], ["Ge", 0.2667, 0.9763, 0.0005], ["Si", 0.9806, 0.7729, 0.9998], ["Ge", 0.281, 0.4826, 0.0043], ["Si", 0.4783, 0.2609, 0.0052], ["Ge", 0.7708, 0.9885, 0.9938], ["Si", 0.4866, 0.7722, 0.0021], ["Ge", 0.7481, 0.4763, 0.0015], ["O", 0.8452, 0.6195, 0.6395], ["O", 0.5672, 0.9729, 0.8617], ["Zr", 0.472, 0.2491, 0.5006], ["Zr", 0.0233, 0.3133, 0.64], ["O", 0.2743, 0.0665, 0.7074], ["O", 0.9209, 0.4096, 0.6849], ["O", 0.3969, 0.8604, 0.7008], ["O", 0.8844, 0.1245, 0.7588], ["Zr", 0.572, 0.3444, 0.9173], ["O", 0.2589, 0.0497, 0.8687], ["O", 0.0502, 0.2509, 0.8686], ["O", 0.6841, 0.2786, 0.6762], ["Ca", 0.3849, 0.6827, 0.7385], ["O", 0.2192, 0.0241, 0.9503], ["Zr", 0.0222, 0.0044, 0.5973], ["O", 0.1247, 0.1209, 0.4489], ["O", 0.3912, 0.0864, 0.7799], ["O", 0.2478, 0.5396, 0.9542], ["O", 0.1405, 0.3805, 0.5313], ["O", 0.1991, 0.6693, 0.7715], ["O", 0.7356, 0.0248, 0.9407], ["O", 0.6828, 0.6377, 0.8189], ["O", 0.1918, 0.7615, 0.4826], ["O", 0.4619, 0.1063, 0.6588], ["O", 0.6145, 0.1449, 0.7474], ["Zr", 0.7191, 0.4517, 0.8274], ["O", 0.7141, 0.1233, 0.5963], ["Zr", 0.286, 0.1645, 0.6529], ["O", 0.8064, 0.5457, 0.8793], ["O", 0.4287, 0.2986, 0.7222], ["O", 0.0398, 0.4786, 0.8994], ["Zr", 0.4115, 0.4617, 0.8364], ["O", 0.243, 0.7769, 0.8927], ["O", 0.5663, 0.7132, 0.9649], ["O", 0.6198, 0.4552, 0.6085], ["O", 0.96, 0.1218, 0.6516], ["O", 0.3707, 0.2425, 0.5529], ["O", 0.93, 0.0232, 0.867], ["Zr", 0.4627, 0.0358, 0.723], ["Zr", 0.7478, 0.9758, 0.8782], ["O", 0.849, 0.3167, 0.6154], ["Ca", 0.107, 0.4248, 0.8279], ["O", 0.7733, 0.787, 0.4851], ["O", 0.3587, 0.334, 0.6342], ["Ca", 0.0857, 0.9168, 0.8981], ["O", 0.6593, 0.4885, 0.9534], ["O", 0.0196, 0.7205, 0.871], ["O", 0.1317, 0.8648, 0.8115], ["Zr", 0.0552, 0.8277, 0.5211], ["O", 0.5774, 0.9038, 0.7629], ["Ca", 0.5377, 0.2473, 0.6081], ["O", 0.4273, 0.3062, 0.8789], ["O", 0.5634, 0.4996, 0.877], ["Zr", 0.8007, 0.2541, 0.5532], ["O", 0.1042, 0.1268, 0.7932], ["Ca", 0.0579, 0.0985, 0.7233], ["O", 0.8497, 0.4285, 0.541], ["O", 0.866, 0.3767, 0.9771], ["Zr", 0.6031, 0.3345, 0.734], ["Zr", 0.0118, 0.503, 0.5389], ["O", 0.3005, 0.2494, 0.4733], ["O", 0.3895, 0.5155, 0.5744], ["Zr", 0.9339, 0.4977, 0.7416], ["O", 0.1138, 0.8927, 0.7198], ["Zr", 0.9365, 0.1598, 0.8219], ["Zr", 0.0424, 0.7704, 0.7599], ["Zr", 0.245, 0.0175, 0.8091], ["O", 0.3725, 0.8919, 0.4526], ["Ca", 0.3992, 0.9112, 0.9039], ["O", 0.1428, 0.9607, 0.5486], ["O", 0.2969, 0.3816, 0.7962], ["Zr", 0.1429, 0.6278, 0.9136], ["Ca", 0.5844, 0.5068, 0.5419], ["O", 0.7393, 0.9881, 0.691], ["Ca", 0.5404, 0.1565, 0.8226], ["O", 0.5162, 0.0811, 0.476], ["O", 0.9186, 0.8994, 0.5587], ["O", 0.6133, 0.2928, 0.54], ["O", 0.7553, 0.8616, 0.8215], ["O", 0.4875, 0.4318, 0.4804], ["Zr", 0.8554, 0.7042, 0.846], ["O", 0.9798, 0.9465, 0.4747], ["O", 0.3771, 0.8629, 0.8172], ["Zr", 0.9203, 0.352, 0.9006], ["O", 0.6277, 0.6114, 0.4576], ["O", 0.6164, 0.4973, 0.695], ["Zr", 0.2698, 0.3886, 0.5795], ["O", 0.0554, 0.7252, 0.9592], ["O", 0.4334, 0.6346, 0.8063], ["O", 0.7666, 0.4304, 0.7627], ["O", 0.5618, 0.3705, 0.8018], ["O", 0.1554, 0.2738, 0.688], ["O", 0.9898, 0.6552, 0.7073], ["Zr", 0.5641, 0.8008, 0.8209], ["Ca", 0.1551, 0.1692, 0.5253], ["Zr", 0.2323, 0.8774, 0.6736], ["O", 0.2547, 0.5502, 0.8595], ["O", 0.0412, 0.6756, 0.5637], ["O", 0.7621, 0.7865, 0.8979], ["O", 0.0232, 0.2411, 0.9494], ["Ca", 0.2113, 0.2053, 0.913], ["O", 0.9401, 0.6266, 0.792], ["Ca", 0.4476, 0.5153, 0.6476], ["O", 0.0865, 0.4724, 0.6095], ["Zr", 0.6401, 0.6489, 0.9105], ["O", 0.9968, 0.8462, 0.637], ["O", 0.7801, 0.1889, 0.4867], ["Zr", 0.7518, 0.9936, 0.7645], ["Zr", 0.2639, 0.7244, 0.8289], ["O", 0.8798, 0.8626, 0.7497], ["O", 0.0789, 0.4103, 0.7572], ["O", 0.5516, 0.2153, 0.9635], ["O", 0.8852, 0.3509, 0.8321], ["Zr", 0.2626, 0.3791, 0.7328], ["O", 0.8912, 0.8801, 0.983], ["O", 0.2001, 0.0057, 0.6296], ["Zr", 0.7502, 0.462, 0.6509], ["O", 0.3222, 0.5217, 0.7055], ["O", 0.0121, 0.5581, 0.4785], ["O", 0.1559, 0.2275, 0.6035], ["Ca", 0.7968, 0.9761, 0.5086], ["O", 0.3877, 0.8692, 0.9814], ["Zr", 0.773, 0.1321, 0.6556], ["Ca", 0.8341, 0.8036, 0.6826], ["O", 0.7198, 0.3042, 0.8869], ["O", 0.5138, 0.7434, 0.8805], ["O", 0.747, 0.0999, 0.824], ["O", 0.3828, 0.3616, 0.9849], ["O", 0.8801, 0.3763, 0.4489], ["O", 0.2054, 0.7093, 0.6503], ["Zr", 0.0357, 0.6645, 0.6326], ["O", 0.9505, 0.1449, 0.556]]}, "definitions": "The barrier for holes is the channel's valence edge less the insulator's, and that for electrons is the insulator's conduction edge less the channel's. By our own rule, the glass's valence edge passes over one filled level for every 20 anions, which in oxides usually puts it 0.2 to 0.7 eV under the highest, and with nitrogen can put it further. Its conduction edge passes over up to as many empty levels that are spread over fewer than ten atoms.", "notes_on_the_results": {"why_null": "On silicon, melts by this potential put the conduction edges of Al₂O₃, AlN and ZrO₂ 0.9 to 1.7 eV below those from internal photoemission. Si₃Ge wasn't compared, but its faces are mostly silicon, so its barriers are left null too where the cations are mostly Al or mostly Zr."}, "run_times": ["r²SCAN and HSE06 on the channel's crystal in our DFT code (8 atoms): 120 s on 16 vCPUs (Intel Xeon).", "melt, quench and vibrations of the glass with PET-MAD, 6 runs (100 atoms): 851 to 1,569 s each on 4 vCPUs (AMD EPYC, Intel Xeon).", "r²SCAN relaxation of the glass in our DFT code, 6 runs (100 atoms): 178 to 319 s each on 16 vCPUs (Intel Xeon).", "levels of the glass in our DFT code, once with HSE06 and twice with dielectric-dependent PBE0, 6 runs (100 atoms): 159 to 782 s each on 16 vCPUs (AMD EPYC, Intel Xeon).", "melt and quench of the insulator on the channel with PET-MAD, 10 runs (220 atoms): 408 to 1,580 s each on 16 vCPUs (AMD EPYC, Intel Xeon).", "r²SCAN relaxation of the stack in our DFT code, 10 runs (220 atoms): 159 to 404 s each on 16 vCPUs (AMD EPYC, Intel Xeon)."]}